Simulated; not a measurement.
{"formula": "Cs3Cu2I5", "space_group": "Pnma", "property": "an insulator's quasiparticle gap, as photoemission measures it", "method": {"name": "G₀W₀, starting from the crystal as relaxed in r²SCAN+rVV10", "program": "dft", "settings": {"start": "r²SCAN"}, "as_run": ["G₀W₀ from r²SCAN, by the DFT code, on the structure that r²SCAN+rVV10 relaxed in the DFT code, with the screening's full dependence on frequency and without spin–orbit coupling or phonons."], "by_quantity": ["band gap, least direct gap: G₀W₀ from r²SCAN"], "in_general": "One step of many-body perturbation theory corrects a starting functional's band edges for screened exchange and correlation. Excitons, phonons and spin–orbit coupling, which usually lower absorption edges, are left out. Started from r²SCAN it averaged 0.1 eV above 24 simple solids' measured gaps, and started from HSE06 0.3, scattering by 0.2. Those tests extrapolated the basis, where this calculation takes the DFT code's correction for it, and their errors needn't hold where compact d or f levels form a band edge. The DFT code calculates the quasiparticle levels. Our own scripts extrapolate them in k-points, apply the DFT code's correction for the incomplete basis, interpolate the corrections onto the crystal's denser bands, and for heavy atoms may estimate spin–orbit coupling from its effect in r²SCAN."}, "notes": ["G₀W₀ from r²SCAN, by the DFT code, on the structure that r²SCAN+rVV10 relaxed in the DFT code, with the screening's full dependence on frequency and without spin–orbit coupling or phonons."], "caution": "Some of these results are doubtful; see the notes after them.", "values": {"band_gap_by_G₀W₀_from_r²SCAN_in_eV": 4.61, "least_direct_gap_by_G₀W₀_from_r²SCAN_in_eV": 4.61, "excess_of_the_least_direct_gap_over_the_band_gap_by_G₀W₀_from_r²SCAN_in_eV": 0}, "structure": {"cell": {"a": 10.089, "b": 11.576, "c": 14.145}, "sites": [["Cs", "4c", 0.0887, 0.25, 0.0505], ["Cs", "8d", 0.0521, 0.5107, 0.3224], ["Cu", "4c", 0.2118, 0.25, 0.4548], ["Cu", "4c", 0.2409, 0.25, 0.6268], ["I", "4c", 0.1593, 0.25, 0.7938], ["I", "4c", 0.2957, 0.25, 0.2841], ["I", "4c", 0.4615, 0.25, 0.0116], ["I", "8d", 0.1938, 0.5589, 0.0497]], "relaxed_in": "r²SCAN+rVV10", "starting_structure": "a measured one from the Crystallography Open Database"}, "notes_on_the_results": {"notes": ["Band gap by G₀W₀: 4.61 eV, direct, at Γ. Other k-points, in another valley or along a flat band, lie so near an edge in energy that whether the gap is direct is too close to tell. Taken at face value, the valence band is 0.03 eV lower at the zone-boundary point k = (0.5, 0, 0) than at Γ. Here k is in the reciprocal axes of the conventional cell.", "In r²SCAN without rVV10, G₀W₀'s two edge states lie 3.02 eV apart. With bare exact exchange in place of r²SCAN's exchange and correlation they would lie 12.4 eV apart, so screening takes back 7.8 eV. The quasiparticles' weights Z are 0.74 at the top and 0.83 at the bottom.", "Convergence: 4 k-points, with the screening and the empty bands cut off at 100 eV, give an unconverged 4.07 eV between the final edge states. Extrapolating the mesh, from 2 and 4 points, changes that by −0.01 eV. The DFT code's own correction for the incomplete basis, taken from two further runs on that finer mesh, one without it and one with it and with the program's own choice of bands and screening cutoff, changes those states' separation by +0.54 eV. The numerical error is about ±0.25 eV, mostly from the basis. That error's share from the basis isn't measured for this crystal, but is taken as 40% of the correction, and at least 0.25 eV.", "The compact d levels of Cu converge very slowly with the basis in GW, so where they form a band edge, the gap rests on the DFT code's correction for that basis, and may be off by a few tenths of an eV. Spin–orbit coupling narrows r²SCAN's gap by 0.08 eV, and with its effect on each edge G₀W₀ would give about 4.52 eV."], "on_the_method": {"caveats": ["The compact d levels of Cu converge very slowly with the basis in GW, so where they form a band edge, the gap rests on the DFT code's correction for that basis, and may be off by a few tenths of an eV.", "The numerical error is about ±0.25 eV, mostly from the basis. That error's share from the basis isn't measured for this crystal, but is taken as 40% of the correction, and at least 0.25 eV."], "uncertainty_of_the_calculation": {"band gap": "0.25 eV"}}}, "run_times": {"this_calculation": ["G₀W₀@r²SCAN quasiparticle energies with their ground state, 2 runs (40 atoms, 4,051 bands, 100 eV screening cutoff): 4.8 min (2 k-points) and 6.4 min (4 k-points) on 60 vCPUs.", "G₀W₀@r²SCAN quasiparticle energies without the basis correction, with their ground state (40 atoms, 4 k-points, 4,051 bands, 100 eV screening cutoff): 3.0 min on 60 vCPUs (Intel Xeon).", "G₀W₀@r²SCAN quasiparticle energies with the basis correction, with their ground state (40 atoms, 4 k-points, 2,216 bands, 100 eV screening cutoff): 1.8 min on 60 vCPUs (Intel Xeon).", "r²SCAN single point (40 atoms, 8 k-points): 34 s on 4 vCPUs (AMD EPYC).", "r²SCAN single point (40 atoms, 24 k-points): 25 s on 16 vCPUs (AMD EPYC).", "r²SCAN single point with band energies, 2 runs (40 atoms, 8 k-points): 17 s (bands at 5 k-points) and 63 s (bands at 42 k-points) on 16 vCPUs (AMD EPYC).", "r²SCAN+SOC single point with band energies (40 atoms, 8 k-points, with a search for the band edges over many further k-points): 2.4 min on 16 vCPUs (AMD EPYC).", "Together these used 17 vCPU-hours."]}}